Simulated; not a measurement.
{"formula": "K3Mn2Br8", "space_group": "R-3m", "property": "relaxed structure and formation energy", "method": {"name": "r²SCAN+U+rVV10 (U = 1.7 eV on Mn)", "program": "dft", "known_error": "On oxides and halides with a U in our tests, it missed measured formation enthalpies by 0.03 eV per atom and volumes by 2% on average. Its competing phases and elements may have used any of our builds. Put on one zero, their energies agreed within 0.13 meV per atom in nine of ten, but about one magnetic run in fifty ended in another state."}, "notes": ["A learned potential took the relaxation's first steps, and DFT finished it. No distortion of lower symmetry was looked for, except any that an order of spins or orbitals brings, so the crystal may be unstable against one.", "The hull is built from a list of measured and predicted phases of these elements, in the same method. Most of those were relaxed by a learned potential and then loosely by DFT, which in a few left the potential's cell as it was.", "The energies of the metals with a U, and of O₂, F₂ and Cl₂, each have a shift that is fitted to measured formation enthalpies.", "The states at the Fermi level are averaged over about 0.1 eV.", "A label such as K1 counts that element's sites, in the structure's order.", "The formation energy is relative to bcc K, Mn's fitted energy and solid Br₂.", "Our list of phases has no other structure of this formula, so none was compared.", "r²SCAN+U+rVV10 can choose the wrong magnetic order, or give one to a crystal that really has none."], "caution": "Some of these results are doubtful; see the notes after them.", "values": {"formation_energy_eV_per_atom": -1.414, "energy_above_hull_meV_per_atom": 106, "band_gap_eV": 0.0, "states_at_fermi_level_per_eV_per_atom": 0.57, "unenhanced_sommerfeld_coefficient_mJ_per_K2_per_mol_of_atoms": 1.35, "density_g_per_cm3": 3.32, "volume_Å3_per_atom": 33.37, "magnetic_order": "ferromagnetic", "kind_of_order_is_decided_in_this_method": false, "net_moment_μB_per_formula_unit": 9.0, "dimensions_of_bonding": 3, "is_polar": false, "nearest_neighbours_Å": {"Mn–Br": 2.44, "K–Br": 3.12}, "neighbours": {"K1": "6 Br at 3.51 Å", "K2": "10 Br (1 at 3.12, 3 at 3.38 and 6 at 3.76 Å)", "Mn": "4 Br at 2.44 Å [MnBr₄ tetrahedron, angles 106 to 113°]", "Br1": "1 Mn at 2.44 Å and 1 K at 3.12 Å", "Br2": "1 Mn at 2.44 Å and 4 K (1 at 3.38, 1 at 3.51 and 2 at 3.76 Å)"}, "lowest_mixture_of_other_formulas": [{"formula": "KMnBr3", "space_group": "Pnma", "share_of_atoms": 0.705, "formation_energy_eV_per_atom": -1.572, "structure_is_from": "the Materials Project"}, {"formula": "KBr3", "space_group": "Pnma", "share_of_atoms": 0.154, "formation_energy_eV_per_atom": -1.036, "structure_is_by_analogy": true}, {"formula": "K4MnBr6", "space_group": "R-3c", "share_of_atoms": 0.141, "formation_energy_eV_per_atom": -1.795, "structure_is_from": "the Materials Project"}], "energy_above_that_mixture_meV_per_atom": 106}, "structure": {"cell": {"a": 7.358, "c": 27.759}, "sites": [["K", "3a", 0, 0, 0], ["K", "6c", 0, 0, 0.2021], ["Mn", "6c", 0, 0, 0.4024], ["Br", "6c", 0, 0, 0.3145], ["Br", "18h", 0.157, 0.843, 0.1038]], "relaxed_in": "r²SCAN+U+rVV10 (U = 1.7 eV on Mn)", "before_relaxation": {"source": "a calculated one from the Alexandria database", "space_group": "R-3m", "cell": {"a": 7.559, "c": 28.213}, "sites": [["K", "3a", 0, 0, 0], ["K", "6c", 0, 0, 0.2042], ["Mn", "6c", 0, 0, 0.4046], ["Br", "6c", 0, 0, 0.3186], ["Br", "18h", 0.1602, 0.8398, 0.1024]]}}, "notes_on_the_results": {"notes": ["The magnetic order is undecided, since the lowest states are too close to rank with confidence.", "The Mn ions lie on a symmetry axis and, by a rough count from the net moment, may have their d level partly filled. Uniform strains that split it led to no clearly lower state, but no run started from a Jahn–Teller distortion that alternates from ion to ion. So r²SCAN+U+rVV10 could have missed a gap that needs such a distortion, or an order of the orbitals or charges.", "Occupations of the d shells' natural orbitals, out of 1 for each spin, with U = 1.7 eV on Mn: Mn, majority 1.00 × 2, 0.99, 0.95 × 2 and minority 0.10 × 2, 0.09, 0.05 × 2.", "The electrons with a U may settle in several states, and this is the lowest that a search found in this cell.", "The crystal comes out as a metal with its U, which suits insulators: a U favours moments, and an order of charges or orbitals that would open a gap can be missed."]}, "run_times": {"relaxation_and_ground_state": ["The learned potential PET-OMat, first guess at the structure, which DFT may not use (13 atoms): 8 s on 4 vCPUs (AMD EPYC).", "r²SCAN+U+rVV10 single point, 8 runs (13 atoms, spin-polarised): from 13 s (16 k-points, light settings) to 42 s (25 k-points) on 4 vCPUs (Intel Xeon), summing to 3.5 min.", "r²SCAN+U+rVV10 single point, 11 runs (spin-polarised): from 6 s (13 atoms, 36 k-points, light settings) to 69 s (52 atoms, 16 k-points, light settings) on 16 vCPUs, summing to 4.2 min.", "r²SCAN+U+rVV10 search for the lowest filling of the orbitals, 2 runs (13 atoms, 2×2×2 k-mesh, spin-polarised, light settings): 32 to 87 s each on 4 vCPUs (Intel Xeon).", "r²SCAN+U+rVV10 relaxation (13 atoms, 108 k-points, spin-polarised, 6 steps): 29 s on 16 vCPUs (Intel Xeon).", "r²SCAN+U+rVV10 single point with band energies, 2 runs (13 atoms, 245 k-points, spin-polarised): 32 s (bands at 38 k-points) and 47 s (bands at 90 k-points) on 16 vCPUs (Intel Xeon).", "Together these used 2.0 vCPU-hours."]}}